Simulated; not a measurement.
{"material": "amorphous As₁₃Ge₁₀Te₇₇", "nominal_atomic_percent": {"As": 13.0, "Ge": 10.0, "Te": 77.0}, "how_its_cells_were_made": "A learned potential (a NEP) cooled 6 melts of about 100 atoms (starting temperature 1200 K) at 0.7 K/ps, under 0.3 GPa, and another, PET-MAD, annealed them. VASP, in r²SCAN+rVV10 without spin, then relaxed each glass's atoms and volume at 0 K. The melts were cooled under a load, which was chosen to bring six trial glasses near their measured densities. So fast a quench leaves more disorder than a real glass has, and the composition may really crystallise or unmix.", "cell": "Number 4 of 6. One cell's values scatter about the glass's.", "atoms_in_the_cell": {"As": 14, "Ge": 10, "Te": 79}, "structure": {"method": "A learned potential's quench, last relaxed in r²SCAN+rVV10 by our DFT code.", "cubic_cell_side_angstrom": 15.322, "positions_angstrom": {"As": [[4.01, 12.72, 6.06], [13.88, 14.18, 1.14], [13.05, 14.27, 7.77], [2.21, 7.79, 8.25], [4.05, 7.42, 2.84], [11.97, 6.21, 7.75], [6.95, 9.69, 7.04], [10.09, 11.9, 1.21], [10.4, 9.72, 11.78], [15.31, 7.21, 5.29], [0.73, 6.02, 7.34], [2.59, 11.89, 13.55], [5.9, 9.16, 0.38], [4.65, 0.7, 4.0]], "Ge": [[5.87, 1.55, 9.52], [7.97, 6.08, 0.56], [10.13, 12.9, 9.48], [4.5, 8.32, 5.12], [7.93, 12.03, 15.22], [11.16, 10.72, 4.77], [12.75, 10.21, 14.79], [6.21, 2.98, 2.02], [8.08, 1.69, 5.72], [3.1, 5.19, 11.97]], "Te": [[4.93, 12.59, 12.52], [5.69, 11.64, 1.28], [1.19, 8.79, 0.19], [4.05, 1.58, 1.53], [6.79, 2.14, 11.94], [9.6, 6.63, 6.89], [0.94, 2.69, 15.03], [6.17, 7.17, 6.77], [6.26, 14.29, 6.13], [12.26, 1.03, 13.02], [9.66, 9.71, 6.94], [5.99, 7.54, 10.9], [11.28, 11.77, 13.2], [8.95, 3.6, 10.89], [10.51, 9.27, 0.76], [2.22, 14.11, 7.36], [14.14, 8.34, 2.05], [7.54, 9.86, 13.76], [14.86, 11.39, 3.58], [2.3, 5.56, 3.44], [13.85, 8.31, 13.4], [2.32, 14.15, 15.04], [4.52, 4.95, 9.76], [10.85, 0.55, 7.91], [13.61, 3.21, 14.19], [13.51, 8.68, 6.67], [0.67, 14.76, 4.06], [11.36, 8.29, 3.27], [0.4, 9.3, 9.4], [4.59, 9.86, 10.21], [2.78, 9.71, 2.46], [2.35, 9.37, 6.16], [9.58, 0.02, 10.32], [0.77, 12.59, 11.8], [14.25, 4.4, 2.48], [9.42, 4.62, 2.18], [12.73, 3.42, 10.9], [11.78, 1.13, 4.38], [8.55, 11.17, 10.61], [11.58, 14.88, 0.07], [6.1, 10.34, 4.62], [6.03, 3.22, 4.64], [7.43, 3.05, 8.03], [2.84, 4.96, 6.12], [13.4, 6.28, 0.3], [10.35, 3.33, 5.28], [9.8, 12.77, 6.92], [14.66, 11.27, 6.36], [1.53, 1.98, 4.97], [12.75, 12.9, 9.99], [10.0, 4.06, 13.46], [9.1, 6.68, 13.6], [5.7, 4.85, 0.32], [12.22, 9.53, 9.92], [6.72, 14.59, 3.3], [11.72, 3.44, 8.18], [2.21, 6.29, 0.02], [5.3, 14.8, 14.24], [13.36, 5.33, 4.95], [3.44, 2.37, 9.07], [12.66, 2.03, 1.85], [8.06, 14.25, 13.82], [4.38, 7.08, 13.32], [0.14, 3.32, 10.63], [7.6, 8.13, 2.16], [14.76, 2.35, 6.75], [14.71, 11.83, 0.18], [3.38, 13.5, 9.87], [0.7, 5.99, 11.26], [2.21, 9.38, 11.55], [12.7, 13.16, 3.3], [8.6, 2.08, 1.51], [12.19, 6.76, 10.31], [9.01, 11.78, 3.54], [3.13, 13.56, 3.65], [2.99, 2.81, 13.17], [6.07, 14.24, 9.25], [0.39, 15.03, 13.25], [14.91, 0.48, 8.83]]}}, "density": {"method": "The volume that VASP's r²SCAN+rVV10 gave after the learned potential's quench.", "known_error": "It was about 4% under the measured density in 32 chalcogenide glasses and films.", "g_per_cm3": 5.47}, "thermal_conductivity": {"method": "Calculated by the harmonic theory of Allen and Feldman, in r²SCAN+rVV10 without spin, by our plane-wave PAW DFT code. That relaxed the cell's atoms again at its volume, to 0.003 eV/Å, and found its force constants by perturbation theory, at 300 eV and Γ. They were interpolated to 4×4×4 wavevectors. The long-ranged forces of the Born charges are left out in this cell, and the levels there are smeared by 0.05 eV. A mode's diffusivity sums its couplings to the others by the heat flux, and we gave that sum's delta function a Gaussian's standard deviation of 0.26 meV, which is four spacings of the lower half of the modes. The modes have Bose–Einstein statistics, and the structure is frozen at every temperature. Anharmonicity, the long free paths of sound waves, any electrons' heat and a film's interfaces are left out.", "known_error": "It usually reads low, and it failed its check on changes. For about 35 chalcogenide glasses and films at room temperature, it gave a median of about 0.75 of the measured value, and 0.6 to 1.15 for eight in ten. Most bulk selenides read about 0.7, as did Ge₂Sb₂Te₅, the best-measured film, while one laboratory's films and two Te-rich glasses mostly read high. It followed the changes among bulk Ge–Ga–Se glasses, but among like tellurides it did worse than assuming none. Other temperatures are unchecked, and many such glasses soften or crystallise below 600 K.", "at_300_k_w_per_m_k": 0.12, "along_x_y_and_z_at_300_k_w_per_m_k": [0.113, 0.123, 0.125], "by_temperature_w_per_m_k": {"100 K": 0.114, "150 K": 0.118, "200 K": 0.119, "250 K": 0.12, "300 K": 0.12, "400 K": 0.121, "500 K": 0.121, "600 K": 0.121}, "notes_on_the_results": {"cautions": ["Its response to a field was very uneven, or off by over 10% by the program's estimate, so it was run again without the field."]}}, "run_times": ["r²SCAN+rVV10 relaxation, perturbation theory with a field and Allen–Feldman sums in our DFT code (103 atoms): 3,808 s on 16 vCPUs (AMD EPYC).", "r²SCAN+rVV10 relaxation, perturbation theory and Allen–Feldman sums in our DFT code (103 atoms): 3,957 s on 16 vCPUs (AMD EPYC)."]}